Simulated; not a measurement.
{"formula": "Sc6BiP2Se3", "space_group": "C2/m", "property": "orbital make-up of the electronic states", "method": {"name": "r²SCAN, with Löwdin's projections of the states", "program": "our DFT code", "known_error": "In our tests on 61 crystals, our DFT code and VASP agreed within 0.05 eV on a centre and 1 point on a share nine times in ten, but another choice of orbitals often changes a share by 10 to 60% of itself, and typically moves a centre by 0.1 eV, or by 0.3 for an early metal's d and 0.7 for a metal's p."}, "notes": ["Our DFT code projects the states on free atoms' orbitals, made orthogonal by Löwdin's method, and our own script averages over energy, so counts and shares are approximate.", "A shell's centre is the mean energy of the middle 80% of its filled states, over all its element's atoms, and its marks are the means around their 10% and 90% points. Its count includes its share of the bonds, so a formally empty shell has one too.", "Energies are from the Fermi level, and states are counted down to −17 eV. A shell may have gaps between its marks, so its centre is a mean and needn't be a level. Weight in a distant band can pull a mark far out, and the centre too.", "Densities of states are of both spins, and are converged to about 5%, except beside narrow peaks and in dips. Those at the Fermi level are averaged over about 0.1 eV, so beside a steep edge they take in its tail.", "The rest of the states lies in shells that aren't named, such as most elements' outer s, or in no orbital, as between the atoms. Most metals' empty p shells aren't projected on, so their neighbours' counts and shares take in part of that weight.", "The d shell of Sc is wide enough to take in part of the neighbours' states, so its weight in the filled states and at the Fermi level can be too high.", "These states are calculated without spin–orbit coupling, which would split Bi 6p and Se 4p."], "structure": {"cell": {"a": 17.024, "b": 3.868, "c": 7.874, "beta": 103.23}, "sites": [["Sc", "4i", 0.1747, 0, 0.5727], ["Sc", "4i", 0.1755, 0, 0.1164], ["Sc", "4i", 0.4883, 0, 0.7279], ["Bi", "2a", 0, 0, 0], ["P", "4i", 0.3313, 0, 0.6607], ["Se", "2c", 0, 0, 0.5], ["Se", "4i", 0.3371, 0, 0.1655]], "relaxed_in": "r²SCAN", "starting_structure": "a calculated one from the Alexandria database"}, "values": {"filled_shells": {"Sc 3d": {"electrons_per_atom": 1.9, "centre_eV": -3.04, "lower_mark_eV": null, "upper_mark_eV": -0.3}, "Bi 6s": {"electrons_per_atom": 1.6, "centre_eV": -11.54, "lower_mark_eV": -12.0, "upper_mark_eV": -10.2}, "Bi 6p": {"electrons_per_atom": 3.9, "centre_eV": -2.83, "lower_mark_eV": -5.2, "upper_mark_eV": -1.5}, "P 3p": {"electrons_per_atom": 4.1, "centre_eV": -3.6, "lower_mark_eV": -5.2, "upper_mark_eV": -2.6}, "Se 4p": {"electrons_per_atom": 4.8, "centre_eV": -4.65, "lower_mark_eV": -5.9, "upper_mark_eV": -3.1}}, "states_at_the_fermi_level_per_eV_per_atom": 0.37, "mean_states_per_eV_per_atom_in_ranges_from_the_fermi_level": {"−1.5 to 0 eV": 0.2, "−0.3 to 0 eV": 0.4, "0 to 0.3 eV": 0.36, "0 to 1.5 eV": 0.82}, "shares_at_the_fermi_level_percent": {"Sc 3d": 86, "Se 4p": 4, "Bi 6p": 3, "P 3p": 1, "the rest": 6}, "states_at_the_fermi_level_per_eV_per_atom_of_its_element": {"Sc 3d": 0.64, "Bi 6s": 0.004, "Bi 6p": 0.12, "P 3p": 0.033, "Se 4p": 0.057}}, "ground_state": {"method": "r²SCAN", "program": "our DFT code", "energy_above_hull_meV_per_atom": 55, "magnetic_order": "none"}, "notes_on_the_results": {"notes": ["Part of Sc 3d lies far down, among the s bands, which pull its lower mark down to −7.9 eV, so that isn't given as a value.", "Within 1.5 eV of the Fermi level the density of states, per eV and atom and averaged over about 0.1 eV, is highest (1.58) at the upper end of that range. Within 1.5 eV of the Fermi level it is lowest (0.099) at −1.35 eV."]}, "run_times": {"this_property": ["Our DFT code, r²SCAN single point with density of states (12 atoms, 500 k-points, 2,601-point k-mesh for the density of states): 2.0 min on 16 vCPUs (AMD EPYC)."]}}